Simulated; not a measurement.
{"formula": "CaIrN", "space_group": "P4_2/mmc", "property": "band gap", "method": {"name": "HSE06, without phonons or spin–orbit coupling, but for the values that name the coupling", "program": "dft", "known_error": "In our tests HSE06 closed several narrow gaps, of up to 0.3 eV, and an optical one of 0.75 eV. A zero can also be false where the real crystal has a lower symmetry."}, "notes": ["The calculation keeps the crystal's symmetry, so it could miss a gap that needs orbitals or charges to order, or atoms to pair."], "structure": {"cell": {"a": 3.714, "c": 7.203}, "sites": [["Ca", "2e", 0, 0, 0.25], ["Ir", "2b", 0.5, 0.5, 0], ["N", "2c", 0, 0.5, 0]], "relaxed_in": "r²SCAN", "starting_structure": "a calculated one from the Alexandria database"}, "values": {"band_gap_eV": 0.0, "band_gap_with_spin_orbit_eV": 0.0}, "ground_state": {"method": "r²SCAN", "program": "dft", "energy_above_hull_meV_per_atom": 0, "band_gap_eV": 0.0, "band_gap_with_spin_orbit_eV": 0.0, "magnetic_order": "none"}, "notes_on_the_results": {"notes": ["When HSE06 is made self-consistent with spin–orbit coupling, there is still no gap."]}, "run_times": {"this_property": ["HSE06 single point with band energies (6 atoms, 144 k-points, bands at 4 k-points): 38 s on 16 vCPUs (AMD EPYC).", "HSE06 single point (6 atoms, 144 k-points): 19 s on 16 vCPUs (AMD EPYC).", "r²SCAN+SOC single point with band energies (6 atoms, 294 k-points, with a search for the band edges over many further k-points): 8 s on 16 vCPUs (AMD EPYC).", "HSE06+SOC single point with band energies (6 atoms, 144 k-points, bands at 2 k-points): 1.9 min on 16 vCPUs (AMD EPYC).", "Together these used 47 vCPU-minutes."]}}